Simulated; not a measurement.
{"formula": "Ni2AuGa", "space_group": "P4/mmm", "property": "plasma frequency and Fermi velocity", "method": {"name": "r²SCAN", "program": "The DFT code and BoltzTraP2 26.3.1", "known_error": "In our tests on 28 metals, its plasma frequencies missed the measured ones by 13% in the median and were mostly too high, most of all in the magnets Fe and FeSn, at 1.7 and 2.6 times the measured."}, "notes": ["BoltzTraP2 interpolated the bands from 2275 irreducible k-points. The sums over the Fermi surface are at 300 K, without spin–orbit coupling. The plasma frequency is Drude's, unscreened. All electrons are taken to have one mean free path λ, which isn't calculated. Correlations that make electrons heavier are left out."], "values": {"plasma_frequency_eV": 2.49, "rms_fermi_velocity_1e5_m_per_s": 3.23, "resistivity_times_mean_free_path_1e-16_ohm_m2": 29.4, "lowest_plasma_frequency_eV": 2.29, "highest_plasma_frequency_eV": 2.83, "resistivity_times_mean_free_path_along_best_axis_1e-16_ohm_m2": 24.7, "resistivity_times_mean_free_path_along_worst_axis_1e-16_ohm_m2": 32.5}, "structure": {"cell": {"a": 3.805, "c": 3.57}, "sites": [["Ni", "2e", 0, 0.5, 0.5], ["Au", "1a", 0, 0, 0], ["Ga", "1c", 0.5, 0.5, 0]], "relaxed_in": "r²SCAN", "starting_structure": "a calculated one from the Alexandria database"}, "ground_state": {"method": "r²SCAN", "program": "dft", "energy_above_hull_meV_per_atom": 61, "magnetic_order": "none"}, "notes_on_the_results": {"notes": ["The plasma frequency is 2.29 eV in the ab plane and 2.83 along c, with a root mean square of 2.49. On their own k-mesh, these sums have 0.29 states per eV and atom at the Fermi level.", "The resistivity times λ is 32.5 × 10⁻¹⁶ Ω m² in the ab plane and 24.7 along c, with a harmonic mean of 29.4."]}, "run_times": {"this_property": ["r²SCAN single point with band energies, 6 runs (4 atoms, 800 k-points): from 8 s (bands at 140 k-points) to 16 s (bands at 320 k-points) on 4 vCPUs (AMD EPYC), summing to 71 s.", "r²SCAN single point with band energies, 2 runs (4 atoms, 800 k-points): 7 s (bands at 1,138 k-points) and 7 s (bands at 1,137 k-points) on 16 vCPUs (AMD EPYC).", "BoltzTraP2, band interpolation and Boltzmann transport, 4 runs (4 atoms, 7 bands): from 4 s (140 irreducible k-points) to 41 s (2,275 irreducible k-points) on 4 vCPUs (AMD EPYC), summing to 59 s.", "Together these used 12 vCPU-minutes."]}}